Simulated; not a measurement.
{"material": "amorphous SiO₂/largely crystalline HfO₂ with an oxide layer of 75% Ho and 25% Ge", "family": "dipole layers between amorphous silica and largely crystalline hafnia", "design": {"dopant": "Ho", "codopant": "Ge", "share": 25}, "added_cations_1e14_per_cm2": {"Ge": 1.81, "Ho": 5.44}, "method": "Learned potentials made this structure. NEP89 quenched the two films, and PET-MAD relaxed them, and then, with every mass set to 25 u, melted the middle of the stack at 5000 K, held it at 3200 K for 4.5 ps, cooled it to 1400 K in 9 ps and then to 100 K, and relaxed it. r²SCAN in our DFT code at 500 eV (PAW, Γ point, dipole correction) then relaxed it for up to 12 steps, towards 0.12 eV/Å. Atoms tagged 0 stayed where the potentials put them, and those tagged 2 moved as one body. The undoped stacks' and crystalline oxides' values were calculated beforehand in our DFT code, with the same PAW files. A threshold shift is the vacuum step of a blank, which is the same stack with a layer of HfO₂, less this stack's. The learned potential is poor for open 4f shells, so it melted Y in place of Ho, and only the DFT relaxation tells the two apart. There Ho is trivalent, with its 4f electrons held in the core, so their levels are left out of the gap.", "check_against_measurements": "This method missed its check: for six elements, differences between mean shifts were 0.32 V off, where 0.25 was allowed and predicting no change gives 0.44. That supports a large change's direction, and not its size. The other quantities are unchecked. No measured shift was compared for Ge. No measured shift was compared for Ho.", "limits": "There is no silicon channel, gate metal or fixed charge, and the layer was put at the interface by hand. The potentials have no explicit long-range electrostatics. PET-MAD's energies favour large dipoles more than r²SCAN's do, so it probably exaggerates differences between layers. The slab's free faces can set its gap. The melt's height is fixed by an assumed volume for each oxide, which the added thickness mostly repeats.", "note": "This is one small glass. Its step scatters from glass to glass by 0.6 to 1.2 V, depending on the layer, so only the mean of many is a prediction. A state's shares are as our DFT code divides it among the atoms, and another division would give other shares.", "caution": "Some of these results are doubtful; see the notes after them.", "zero_of_the_shifts": "The blank only adds HfO₂ to HfO₂, which should shift nothing, yet its vacuum step lies 0.26 ± 0.05 V from that of the stack with no layer, for an unknown cause. So the zero of these shifts is unsure by about that much, and those from the blank were mostly more negative than the measured ones.", "threshold_shift_of_all_cells_V": {"mean": -0.332, "standard_error": 0.077, "cells": 127, "mean_from_the_stack_with_no_layer": -0.067}, "r2SCAN": {"vacuum_step_hafnia_less_silica_eV": -0.511, "slab_gap_eV": 3.734, "highest_filled_state_shares": {"O": 0.95, "Si": 0.0, "Hf": 0.05, "Ho": 0.0, "Ge": 0.0}, "lowest_empty_state_shares": {"O": 0.64, "Si": 0.05, "Hf": 0.08, "Ho": 0.14, "Ge": 0.1}, "threshold_shift_V": -0.465, "largest_force_left_eV_per_angstrom": 0.04, "dopants": {"Ge": {"effective_coordination_number": 3.99, "oxygen_bond_angstrom": 1.75, "share_of_its_oxygens_on_Si": 0.29, "share_of_its_oxygens_on_Hf": 0.43}, "Ho": {"effective_coordination_number": 5.04, "oxygen_bond_angstrom": 2.252, "share_of_its_oxygens_on_Si": 0.3, "share_of_its_oxygens_on_Hf": 0.74}}, "Si_O_Si_bridges": 43, "oxygens_on_one_Si": 10, "O_O_bonds": 0}, "structure_from_the_learned_potentials": {"cell_angstrom": [10.5, 10.5, 29.0], "elements": "O O O O O O Si O Si Si Si O O O O O Si Si Si O O O O O O Si Si Si O O O Si O O O O Si O O O O Si O O O O Si Si O O Si Si O O Si O O O O O Si Si Si Si O O O Si O O O Si O O Hf O O Hf O Hf O O O Hf O Hf O O O O Hf O Hf Hf Hf Hf O O O O O O Hf O O O Hf O Hf O O O O Hf O O Hf Hf O O O Hf O O Hf O Hf O O O Hf Hf O O O Hf Hf O O O O Hf O O O Ho O Ho Ho O Ho Ge O Ge Ho O O O O O O O Ho O O", "tags": "101110011011010001010010011000100001011110010000100011110011111001010101211122122221221112212111211211222111121122221212211221122111221221112221111111111111111111111", "positions_angstrom": [[7.823, 2.361, 9.975], [5.072, 6.774, 6.325], [5.223, 6.68, 9.914], [8.287, 4.128, 11.701], [1.305, 8.164, 11.759], [7.881, 7.636, 5.988], [1.552, 8.604, 6.33], [7.486, 8.017, 10.582], [4.06, 5.593, 9.682], [4.148, 9.952, 6.163], [7.972, 9.506, 10.906], [3.01, 6.239, 10.718], [2.979, 3.093, 6.232], [9.098, 10.07, 14.416], [3.766, 5.393, 8.055], [9.77, 1.144, 8.42], [4.413, 2.364, 6.464], [5.669, 9.637, 13.085], [8.202, 1.289, 8.823], [4.4, 4.119, 10.306], [1.189, 4.68, 7.814], [5.832, 3.13, 6.156], [1.646, 0.237, 11.941], [2.469, 7.542, 7.195], [9.342, 5.638, 5.267], [1.522, 6.652, 11.172], [3.208, 0.725, 11.737], [9.357, 4.074, 5.713], [6.7, 7.83, 8.179], [0.802, 9.751, 7.194], [0.853, 6.739, 9.704], [0.252, 5.694, 8.675], [4.373, 0.968, 5.615], [9.897, 6.681, 7.674], [2.63, 5.498, 5.732], [7.485, 5.624, 9.572], [3.447, 0.871, 8.617], [8.282, 1.728, 12.646], [0.738, 9.792, 9.71], [5.977, 2.745, 11.885], [9.192, 6.394, 11.508], [7.42, 2.819, 6.436], [1.883, 1.278, 8.434], [5.415, 8.109, 13.469], [0.444, 3.66, 5.625], [4.423, 2.023, 8.052], [1.805, 4.212, 6.357], [0.62, 0.262, 8.433], [6.806, 9.98, 11.944], [3.784, 10.035, 7.755], [9.432, 7.019, 6.134], [6.34, 7.835, 6.602], [4.228, 10.406, 12.721], [9.867, 4.661, 9.572], [6.73, 7.051, 9.561], [1.106, 5.52, 12.254], [8.34, 2.939, 5.027], [7.462, 1.465, 7.369], [6.37, 0.054, 14.296], [3.706, 0.589, 10.202], [4.544, 3.507, 11.805], [8.708, 5.227, 10.536], [3.956, 3.044, 16.341], [3.541, 6.37, 6.78], [8.438, 3.956, 7.111], [7.841, 10.368, 9.538], [2.795, 9.296, 5.458], [7.557, 2.684, 11.548], [5.598, 9.187, 6.038], [9.495, 9.628, 11.551], [0.24, 7.899, 5.591], [0.632, 9.566, 11.295], [7.786, 3.122, 21.954], [2.742, 8.044, 16.786], [2.696, 6.437, 19.824], [6.862, 1.478, 18.935], [7.786, 10.123, 21.955], [3.948, 1.368, 22.452], [4.89, 4.32, 15.862], [1.282, 6.618, 23.547], [7.83, 1.37, 23.912], [10.314, 6.62, 22.153], [10.313, 3.119, 22.155], [7.824, 3.17, 19.784], [2.577, 4.868, 23.923], [1.282, 3.118, 23.547], [8.847, 6.766, 18.307], [2.616, 6.01, 14.767], [9.053, 1.334, 20.281], [7.829, 4.87, 23.91], [6.537, 3.117, 23.541], [3.438, 8.396, 20.088], [9.2, 4.869, 22.439], [2.93, 3.154, 19.744], [10.25, 1.211, 18.526], [2.595, 10.333, 19.808], [0.136, 1.368, 23.968], [0.754, 9.907, 19.135], [8.846, 8.669, 20.336], [5.39, 1.367, 23.973], [10.27, 7.113, 14.355], [9.486, 3.129, 18.157], [1.283, 10.117, 23.548], [0.136, 4.869, 23.969], [2.536, 6.621, 21.966], [4.204, 6.386, 18.446], [10.209, 5.24, 18.67], [9.127, 4.682, 20.275], [5.638, 5.039, 17.691], [10.312, 10.118, 22.156], [7.879, 1.797, 15.577], [3.817, 1.389, 20.36], [5.06, 10.118, 22.16], [6.536, 6.617, 23.541], [2.577, 1.371, 23.924], [5.389, 8.367, 23.972], [1.252, 7.119, 15.737], [9.2, 1.368, 22.44], [2.611, 2.831, 15.492], [2.535, 3.122, 21.964], [7.787, 6.622, 21.954], [4.566, 8.318, 17.798], [6.289, 4.241, 19.375], [2.577, 8.37, 23.921], [3.949, 8.368, 22.45], [6.181, 9.288, 18.685], [9.659, 5.626, 13.291], [5.39, 4.868, 23.972], [7.829, 8.369, 23.909], [8.764, 10.2, 18.173], [9.908, 8.418, 18.722], [7.542, 10.225, 19.838], [0.135, 8.367, 23.969], [5.061, 3.118, 22.16], [7.553, 4.79, 17.048], [6.537, 10.117, 23.542], [9.2, 8.368, 22.439], [4.69, 1.608, 16.257], [10.025, 8.456, 16.592], [1.538, 4.64, 19.317], [5.061, 6.617, 22.158], [3.948, 4.868, 22.451], [2.535, 10.124, 21.965], [1.528, 1.767, 19.236], [3.513, 10.205, 18.092], [3.1, 10.381, 15.988], [10.446, 3.938, 14.137], [4.794, 6.254, 14.51], [6.376, 0.489, 16.938], [4.296, 4.583, 12.977], [2.098, 4.076, 13.757], [10.387, 9.904, 15.592], [5.006, 9.412, 16.166], [7.929, 0.845, 14.114], [8.183, 6.781, 16.222], [0.845, 7.025, 19.129], [3.331, 2.36, 12.117], [1.39, 9.33, 14.93], [0.257, 0.838, 16.54], [0.074, 5.57, 16.631], [3.897, 3.467, 17.942], [8.11, 5.367, 14.548], [9.038, 3.67, 15.867], [5.879, 6.861, 16.555], [3.792, 4.848, 20.433]]}, "structure_after_r2SCAN": {"cell_angstrom": [10.5, 10.5, 29.0], "elements": "O O O O O O Si O Si Si Si O O O O O Si Si Si O O O O O O Si Si Si O O O Si O O O O Si O O O O Si O O O O Si Si O O Si Si O O Si O O O O O Si Si Si Si O O O Si O O O Si O O Hf O O Hf O Hf O O O Hf O Hf O O O O Hf O Hf Hf Hf Hf O O O O O O Hf O O O Hf O Hf O O O O Hf O O Hf Hf O O O Hf O O Hf O Hf O O O Hf Hf O O O Hf Hf O O O O Hf O O O Ho O Ho Ho O Ho Ge O Ge Ho O O O O O O O Ho O O", "tags": "101110011011010001010010011000100001011110010000100011110011111001010101211122122221221112212111211211222111121122221212211221122111221221112221111111111111111111111", "positions_angstrom": [[7.796, 2.394, 9.931], [5.072, 6.774, 6.325], [5.249, 6.668, 9.928], [8.22, 4.202, 11.66], [1.321, 8.222, 11.732], [7.881, 7.636, 5.988], [1.552, 8.604, 6.33], [7.452, 8.058, 10.607], [4.059, 5.619, 9.682], [4.148, 9.952, 6.163], [7.963, 9.543, 10.924], [3.019, 6.329, 10.677], [2.979, 3.093, 6.232], [9.136, 10.284, 14.334], [3.766, 5.393, 8.055], [9.77, 1.144, 8.42], [4.413, 2.364, 6.464], [5.68, 9.765, 13.101], [8.202, 1.289, 8.823], [4.347, 4.144, 10.31], [1.189, 4.68, 7.814], [5.832, 3.13, 6.156], [1.637, 0.299, 11.924], [2.469, 7.542, 7.195], [9.342, 5.638, 5.267], [1.529, 6.72, 11.135], [3.199, 0.787, 11.735], [9.357, 4.074, 5.713], [6.7, 7.83, 8.179], [0.802, 9.751, 7.194], [0.852, 6.768, 9.67], [0.252, 5.694, 8.675], [4.373, 0.968, 5.615], [9.897, 6.681, 7.674], [2.63, 5.498, 5.732], [7.528, 5.675, 9.521], [3.447, 0.871, 8.617], [8.288, 1.811, 12.561], [0.73, 9.806, 9.71], [5.948, 2.796, 11.866], [9.207, 6.457, 11.456], [7.42, 2.819, 6.436], [1.883, 1.278, 8.434], [5.447, 8.239, 13.486], [0.444, 3.66, 5.625], [4.423, 2.023, 8.052], [1.805, 4.212, 6.357], [0.62, 0.262, 8.433], [6.797, 10.064, 11.931], [3.784, 10.035, 7.755], [9.432, 7.019, 6.134], [6.34, 7.835, 6.602], [4.222, 10.498, 12.738], [9.883, 4.664, 9.582], [6.741, 7.078, 9.572], [1.11, 5.598, 12.214], [8.34, 2.939, 5.027], [7.462, 1.465, 7.369], [6.39, 0.226, 14.269], [3.707, 0.609, 10.203], [4.513, 3.561, 11.822], [8.718, 5.269, 10.518], [3.969, 3.278, 16.304], [3.541, 6.37, 6.78], [8.438, 3.956, 7.111], [7.841, 10.378, 9.538], [2.795, 9.296, 5.458], [7.519, 2.753, 11.494], [5.598, 9.187, 6.038], [9.49, 9.661, 11.553], [0.24, 7.899, 5.591], [0.626, 9.619, 11.301], [7.737, 3.444, 21.855], [2.751, 8.276, 16.684], [2.669, 6.742, 19.735], [6.854, 1.794, 18.792], [7.736, 10.445, 21.855], [3.898, 1.69, 22.352], [4.906, 4.547, 15.814], [1.233, 6.94, 23.447], [7.78, 1.692, 23.812], [10.265, 6.942, 22.053], [10.264, 3.441, 22.055], [7.804, 3.48, 19.675], [2.527, 5.19, 23.823], [1.233, 3.44, 23.448], [8.82, 7.04, 18.233], [2.608, 6.205, 14.706], [9.022, 1.644, 20.171], [7.78, 5.192, 23.81], [6.487, 3.439, 23.442], [3.424, 8.698, 20.002], [9.15, 5.191, 22.339], [2.905, 3.451, 19.674], [10.247, 1.477, 18.433], [2.565, 10.638, 19.711], [0.087, 1.69, 23.868], [0.71, 10.186, 19.093], [8.797, 8.978, 20.233], [5.341, 1.689, 23.873], [10.294, 7.302, 14.257], [9.514, 3.395, 18.053], [1.233, 10.439, 23.448], [0.086, 5.191, 23.869], [2.487, 6.943, 21.866], [4.208, 6.671, 18.376], [10.206, 5.523, 18.583], [9.112, 4.968, 20.17], [5.618, 5.294, 17.67], [10.263, 10.44, 22.056], [7.882, 2.016, 15.51], [3.791, 1.688, 20.265], [5.011, 10.44, 22.06], [6.487, 6.939, 23.441], [2.528, 1.693, 23.824], [5.34, 8.689, 23.873], [1.246, 7.348, 15.662], [9.15, 1.69, 22.34], [2.587, 3.104, 15.514], [2.485, 3.444, 21.864], [7.738, 6.944, 21.854], [4.565, 8.598, 17.731], [6.247, 4.549, 19.372], [2.528, 8.692, 23.821], [3.9, 8.69, 22.35], [6.152, 9.623, 18.583], [9.672, 5.773, 13.277], [5.34, 5.19, 23.872], [7.779, 8.691, 23.809], [8.736, 10.48, 18.061], [9.871, 8.7, 18.632], [7.525, 10.546, 19.741], [0.086, 8.689, 23.87], [5.011, 3.44, 22.06], [7.556, 4.999, 17.044], [6.487, 10.439, 23.442], [9.151, 8.69, 22.339], [4.678, 1.835, 16.168], [10.008, 8.683, 16.503], [1.546, 4.937, 19.188], [5.012, 6.939, 22.058], [3.898, 5.19, 22.351], [2.485, 10.446, 21.865], [1.526, 2.047, 19.124], [3.456, 10.45, 17.986], [3.109, 10.596, 15.899], [10.452, 4.106, 14.132], [4.785, 6.41, 14.493], [6.377, 0.742, 16.855], [4.282, 4.668, 12.966], [2.092, 4.27, 13.771], [10.405, 10.124, 15.52], [5.0, 9.66, 16.091], [7.942, 1.027, 14.076], [8.164, 6.959, 16.181], [0.815, 7.31, 19.033], [3.309, 2.415, 12.113], [1.399, 9.533, 14.849], [0.284, 1.05, 16.463], [0.026, 5.818, 16.544], [3.943, 3.716, 17.897], [8.126, 5.531, 14.526], [9.034, 3.882, 15.843], [5.899, 7.077, 16.476], [3.755, 5.159, 20.341]]}, "notes_on_the_results": {"known_limit": "Where our DFT code holds a lanthanide's 4f shell in the core, it uses pslibrary's PAW files with an added f projector. That projector was set by agreement with VASP, so a repeat in VASP isn't wholly independent. "}, "run_times": ["melt and quench of 2 cells with the learned potential PET-MAD, 64 runs (165 atoms): 2,125 to 6,753 s each on 4 vCPUs (AMD EPYC, Intel Xeon).", "r²SCAN relaxation in our DFT code, 128 runs (165 atoms): 125 to 867 s each on 16 vCPUs (AMD EPYC, Intel Xeon).", "HSE06 single point in our DFT code, 4 runs (165 atoms): 452 to 1,089 s each on 16 vCPUs (AMD EPYC, Intel Xeon)."]}